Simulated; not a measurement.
{"formula": "C24H24N10O2Pd", "space_group": "P-1", "property": "spin–orbit splittings at the band edges", "method": {"name": "r²SCAN with spin–orbit coupling", "program": "dft", "known_error": "In our tests on 11 semiconductors with no atom heavier than tellurium, r²SCAN's split-off energies were typically 5% under the measured ones (in Carrier and Wei, arXiv:cond-mat/0403409), while its gaps are usually too narrow, and its spin splittings have had only one test against measurement (Sakano et al., arXiv:1205.3005)."}, "notes": ["The bands, and so the gap, were made self-consistent with spin–orbit coupling, with no atom moved.", "The crystal has an inversion, which with time reversal keeps every level twofold, so no band's spins are split.", "Coordinates of k are in the reciprocal axes of the conventional cell."], "caution": "The crystal's structure or ground state is in some doubt; see the notes after the results.", "values": {"r²SCAN_gap_without_the_coupling_eV": 1.98, "r²SCAN_gap_with_the_coupling_eV": 1.96, "valence_top_at": "zone-boundary point k = (0, 0, 0.5)", "conduction_bottom_at": "zone-boundary point k = (0, 0.5, 0)", "valence_spin_splitting_meV": 0, "valence_spin_splitting_coefficient_α_eV_Å": 0, "conduction_spin_splitting_meV": 0, "conduction_spin_splitting_coefficient_α_eV_Å": 0}, "structure": {"cell": {"a": 7.714, "b": 8.441, "c": 9.618, "alpha": 74.18, "beta": 70.87, "gamma": 87.4}, "sites": [["Pd", "1a", 0, 0, 0], ["C", "2i", 0.1734, 0.7389, 0.4507], ["C", "2i", 0.1925, 0.9791, 0.2237], ["C", "2i", 0.2117, 0.9062, 0.377], ["C", "2i", 0.2321, 0.5761, 0.1007], ["C", "2i", 0.2455, 0.4493, 0.223], ["C", "2i", 0.245, 0.7629, 0.6575], ["C", "2i", 0.2729, 0.0029, 0.4498], ["C", "2i", 0.2855, 0.9308, 0.5938], ["C", "2i", 0.3323, 0.1752, 0.9883], ["C", "2i", 0.3688, 0.7007, 0.0321], ["C", "2i", 0.486, 0.3032, 0.9109], ["C", "2i", 0.4884, 0.4336, 0.7845], ["O", "2i", 0.2246, 0.3331, 0.6004], ["N", "2i", 0.0563, 0.9248, 0.1939], ["N", "2i", 0.1926, 0.6674, 0.5867], ["N", "2i", 0.2229, 0.1518, 0.9152], ["N", "2i", 0.3218, 0.0968, 0.1323], ["N", "2i", 0.382, 0.4447, 0.2808], ["H", "2i", 0.0301, 0.1636, 0.7186], ["H", "2i", 0.1153, 0.5777, 0.0611], ["H", "2i", 0.1287, 0.6582, 0.3972], ["H", "2i", 0.1427, 0.3486, 0.2781], ["H", "2i", 0.1987, 0.4463, 0.6094], ["H", "2i", 0.2568, 0.2188, 0.8035], ["H", "2i", 0.2568, 0.7018, 0.7687], ["H", "2i", 0.2984, 0.3516, 0.4918], ["H", "2i", 0.3107, 0.1321, 0.3925], ["H", "2i", 0.3281, 1.0027, 0.6556], ["H", "2i", 0.3658, 0.8025, 0.9359], ["H", "2i", 0.3812, 0.4421, 0.7332]], "relaxed_in": "r²SCAN+rVV10", "starting_structure": "a measured one from the Crystallography Open Database"}, "ground_state": {"method": "r²SCAN+rVV10", "program": "dft", "energy_above_hull_meV_per_atom": 188, "magnetic_order": "none"}, "notes_on_the_results": {"notes": ["Without the coupling, neither edge is a threefold level that lies clear of the other bands, so no split-off energy is given.", "The remaining notes are on the crystal's structure and ground state.", "In our tests on crystals of molecules, so narrow a gap in r²SCAN+rVV10 was typically 25 to 40% narrower than HSE06's."]}, "run_times": {"this_property": ["r²SCAN single point, 2 runs (61 atoms): 6 s (18 k-points) and 35 s (80 k-points) on 16 vCPUs.", "r²SCAN single point with band energies, 2 runs (61 atoms, 18 k-points): 24 s (bands at 29 k-points) and 35 s (bands at 76 k-points) on 16 vCPUs (Intel Xeon).", "r²SCAN+SOC single point with band energies (61 atoms, 18 k-points, with a search for the band edges over many further k-points): 35 s on 16 vCPUs (Intel Xeon).", "Together these used 36 vCPU-minutes."]}}